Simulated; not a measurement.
{"material": "amorphous Sn₇₄Si₂₆ oxide", "family": "amorphous oxide semiconductors", "design": {"base": "Sn", "second": "Si", "second_percent": 26, "third": null, "third_percent": 0, "fourth": null, "fourth_percent": 0}, "nominal_atomic_percent": {"O": 66.67, "Si": 8.67, "Sn": 24.67}, "method": "One cell of this glass, which learned potentials quenched from the melt and DFT then relaxed. One cell's values scatter about the glass's. Springs kept the hot anions from pairing. So fast a quench leaves more disorder than a real glass has, and the composition may really crystallise or unmix. VASP then calculated the cells in r²SCAN+rVV10 at one k-point, without spin. A cell counts as relaxed if no force is over 0.15 eV/Å. A learned potential proposes how the ions follow a strain or a field, and directions in which it slides are pinned. That can leave one cell's modulus a fifth too high. The moduli are Voigt's averages, an upper bound. Neighbours are counted within 1.32 times the cation's usual distance to its three nearest anions, and their means are over the cations. The mean bond length averages each kind of bond's median. The formation energy is from the elements' crystals and molecules, whose runs had their own cutoff and k-meshes, with no correction. The electrons' responses are plain r²SCAN's. The spectrum is of independent electrons on a finer mesh, with the empty bands raised by HSE06's shift. Tauc's line is fitted where α is 30,000 to 200,000 per cm, and no gap is given where it ends well below the cells' lowest transitions. The index is at 633 nm, from ε∞ in a finite field, with that spectrum's dispersion.", "check_against_measurements": {"summary": "Against measurements on dense films and bulk glasses of oxides and oxynitrides, this method's mean error, and its root-mean-square error in a change, were: density 1% low and 5% (45 cases); Young's modulus 18% low and 21% (29 cases); index 1% high and 3% (34 cases); dielectric constant κ 3% low and 37% (76 cases); Tauc gap 13% low and 23% (31 cases, and 1 with no value). Over amorphous materials of all sorts, they were 1% high and 2% for 50 bond lengths, and 1% high and 13% for 53 coordination numbers. No formation energy or thermal conductivity was compared.", "properties": {"density": {"bar": "met", "least_change_taken_as_resolved": "12%"}, "Young's modulus": {"bar": "missed, with an error in a change of 21% (23% among films), against a bar of 11% and 64% for predicting no change", "least_change_taken_as_resolved": "26%"}, "refractive index": {"bar": "missed, with an error in a change of 4.1% among films, against a bar of 3.5% and 19% for predicting no change", "least_change_taken_as_resolved": "7%"}, "dielectric constant κ": {"bar": "missed, with an error in a change of 37% (45% among films), against a bar of 15% and 90% for predicting no change", "least_change_taken_as_resolved": "57%"}, "mean bond length": {"bar": "missed, with an error in a change of 2.7% among films, against a bar of 2% and 22% for predicting no change", "least_change_taken_as_resolved": "4%"}, "mean coordination number": {"bar": "missed, with an error in a change of 13% (15% among films), against a bar of 10% and 69% for predicting no change", "least_change_taken_as_resolved": "17%"}}}, "atoms_in_the_cell": {"O": 68, "Si": 9, "Sn": 25}, "density_g_per_cm3": 5.491, "youngs_modulus_gpa": 109.273, "mean_coordination": 5.235, "mean_bond_length_angstrom": 1.979, "formation_energy_ev_per_atom": -2.009, "bulk_modulus_gpa": 101.989, "shear_modulus_gpa": 41.346, "failures": [], "structure_from_the_learned_potential": {"cubic_cell_side_angstrom": 10.94, "positions_angstrom": {"O": [[6.094, 8.175, 7.86], [2.697, 2.722, 8.518], [4.915, 5.229, 3.049], [2.475, 5.337, 2.076], [6.832, 3.268, 0.984], [2.607, 0.974, 3.859], [10.084, 3.904, 6.421], [0.563, 4.592, 9.168], [9.181, 4.111, 0.247], [3.707, 3.028, 2.04], [6.711, 6.913, 0.566], [4.45, 3.231, 4.684], [7.541, 5.478, 2.649], [0.514, 2.547, 4.439], [6.149, 10.787, 7.435], [6.225, 1.561, 2.71], [8.175, 6.068, 7.183], [7.261, 8.069, 2.848], [5.884, 1.07, 5.153], [1.941, 8.35, 5.58], [2.361, 1.847, 6.239], [0.659, 10.918, 5.135], [7.685, 3.405, 4.12], [6.769, 6.554, 5.177], [4.297, 1.812, 10.41], [0.174, 9.572, 7.882], [7.545, 9.149, 10.111], [10.118, 8.726, 4.884], [4.676, 9.869, 9.71], [1.829, 3.553, 10.895], [4.279, 8.342, 1.27], [2.196, 7.566, 8.414], [7.723, 10.34, 3.766], [4.605, 4.992, 0.519], [0.84, 6.586, 0.194], [6.039, 4.954, 9.228], [0.164, 9.151, 10.437], [0.053, 6.675, 7.024], [8.436, 8.848, 6.673], [2.216, 4.711, 6.941], [5.423, 4.601, 6.42], [9.241, 7.025, 1.443], [6.515, 10.156, 1.335], [8.979, 0.07, 8.034], [3.445, 7.345, 3.542], [1.02, 1.688, 1.789], [8.81, 3.617, 8.662], [3.195, 10.276, 7.542], [9.63, 5.88, 4.418], [4.691, 7.178, 9.762], [10.675, 9.754, 2.347], [10.51, 4.311, 2.439], [8.985, 1.765, 2.558], [9.146, 0.992, 5.532], [5.117, 9.494, 3.514], [6.943, 1.547, 9.952], [0.069, 1.565, 7.918], [4.138, 7.031, 6.85], [1.661, 5.597, 4.557], [9.793, 0.765, 10.745], [3.304, 5.096, 9.273], [4.132, 0.578, 1.671], [0.89, 7.396, 2.851], [2.478, 9.593, 2.79], [9.726, 6.653, 9.397], [4.781, 1.949, 7.475], [7.292, 2.325, 6.932], [1.921, 0.54, 10.069]], "Si": [[6.636, 9.56, 2.893], [4.673, 5.573, 9.986], [2.106, 4.004, 9.266], [3.852, 8.746, 2.747], [6.088, 1.28, 6.768], [3.96, 4.629, 1.932], [7.682, 6.881, 1.825], [1.535, 1.408, 4.967], [2.166, 6.428, 3.227]], "Sn": [[4.02, 8.586, 8.224], [8.483, 3.786, 2.151], [10.358, 0.656, 1.646], [2.665, 1.699, 0.749], [7.382, 3.507, 10.02], [9.964, 10.188, 6.291], [9.866, 5.233, 7.99], [5.909, 1.187, 0.705], [0.312, 7.79, 8.919], [7.686, 1.326, 4.145], [0.159, 4.743, 0.432], [5.773, 8.596, 10.924], [6.11, 6.321, 7.163], [3.585, 0.783, 8.802], [0.034, 0.126, 9.301], [8.78, 7.197, 5.543], [4.4, 1.574, 3.527], [6.133, 4.718, 4.453], [2.124, 6.649, 6.507], [3.609, 3.358, 6.565], [10.839, 8.067, 1.174], [7.459, 9.641, 8.275], [10.898, 4.406, 4.556], [9.244, 2.16, 7.258], [1.022, 9.167, 4.058]]}}, "structure_relaxed_by_dft": {"cubic_cell_side_angstrom": 10.922, "positions_angstrom": {"O": [[6.109, 8.152, 7.89], [2.68, 2.707, 8.494], [4.877, 5.241, 3.069], [2.457, 5.329, 2.051], [6.813, 3.27, 0.987], [2.601, 0.935, 3.834], [10.073, 3.898, 6.413], [0.556, 4.585, 9.159], [9.182, 4.096, 0.251], [3.694, 3.021, 2.055], [6.719, 6.887, 0.532], [4.445, 3.221, 4.674], [7.504, 5.454, 2.648], [0.51, 2.529, 4.438], [6.163, 10.761, 7.422], [6.216, 1.567, 2.705], [8.166, 6.023, 7.161], [7.194, 8.043, 2.843], [5.857, 1.058, 5.146], [1.918, 8.345, 5.562], [2.39, 1.83, 6.209], [0.656, 10.89, 5.118], [7.681, 3.399, 4.13], [6.761, 6.553, 5.17], [4.296, 1.838, 10.397], [0.19, 9.572, 7.849], [7.57, 9.167, 10.127], [10.08, 8.709, 4.852], [4.695, 9.876, 9.709], [1.831, 3.53, 10.878], [4.314, 8.327, 1.282], [2.199, 7.572, 8.399], [7.697, 10.317, 3.782], [4.601, 4.97, 0.518], [0.815, 6.568, 0.181], [6.03, 4.96, 9.205], [0.14, 9.146, 10.408], [0.057, 6.655, 6.999], [8.462, 8.81, 6.707], [2.219, 4.706, 6.91], [5.417, 4.595, 6.411], [9.218, 7.005, 1.484], [6.503, 10.144, 1.347], [8.978, 0.091, 8.027], [3.419, 7.345, 3.533], [1.003, 1.7, 1.779], [8.787, 3.604, 8.65], [3.209, 10.259, 7.534], [9.612, 5.857, 4.405], [4.66, 7.178, 9.764], [10.623, 9.737, 2.324], [10.493, 4.293, 2.46], [8.951, 1.758, 2.541], [9.139, 0.989, 5.511], [5.078, 9.511, 3.525], [6.949, 1.53, 9.946], [0.092, 1.589, 7.907], [4.148, 7.031, 6.832], [1.663, 5.582, 4.54], [9.789, 0.808, 10.711], [3.3, 5.078, 9.25], [4.117, 0.561, 1.668], [0.864, 7.375, 2.831], [2.436, 9.563, 2.732], [9.674, 6.689, 9.354], [4.793, 1.955, 7.484], [7.295, 2.318, 6.886], [1.926, 0.531, 10.058]], "Si": [[6.603, 9.547, 2.904], [4.66, 5.568, 9.971], [2.096, 3.99, 9.247], [3.832, 8.745, 2.739], [6.082, 1.275, 6.759], [3.951, 4.621, 1.933], [7.649, 6.861, 1.827], [1.537, 1.389, 4.95], [2.148, 6.418, 3.207]], "Sn": [[4.034, 8.575, 8.219], [8.469, 3.777, 2.152], [10.328, 0.659, 1.635], [2.663, 1.693, 0.758], [7.36, 3.499, 10.007], [9.951, 10.173, 6.268], [9.851, 5.223, 7.992], [5.891, 1.173, 0.705], [0.305, 7.791, 8.879], [7.666, 1.326, 4.147], [0.183, 4.709, 0.47], [5.793, 8.585, 10.907], [6.113, 6.304, 7.162], [3.587, 0.791, 8.796], [0.041, 0.14, 9.277], [8.776, 7.174, 5.539], [4.393, 1.56, 3.529], [6.129, 4.71, 4.443], [2.136, 6.647, 6.488], [3.614, 3.352, 6.558], [10.798, 8.051, 1.152], [7.474, 9.63, 8.282], [10.891, 4.392, 4.564], [9.244, 2.163, 7.239], [1.003, 9.148, 4.032]]}}, "run_times": ["melt and quench on the learned potential PET-MAD-S 1.6 (with VASP's single points, to correct its pressure), 6 runs (99 to 102 atoms): 2,480 to 4,377 s each on 16 vCPUs (AMD EPYC, Intel Xeon).", "r²SCAN+rVV10 relaxation in VASP, 6 runs (99 to 102 atoms): 420 to 1,459 s each on 16 vCPUs (AMD EPYC, Intel Xeon).", "r²SCAN response to a field in VASP, 4 runs (99 to 102 atoms): 1,864 to 3,329 s each on 16 vCPUs (AMD EPYC).", "r²SCAN+rVV10 force constants in VASP, 4 runs (99 to 102 atoms): 703 to 2,029 s each on 16 vCPUs (AMD EPYC, Intel Xeon).", "r²SCAN+rVV10 elastic constants in VASP, 6 runs (99 to 102 atoms): 1,181 to 3,018 s each on 16 vCPUs (AMD EPYC, Intel Xeon).", "HSE06 levels in VASP, 4 runs (99 to 102 atoms): 199 to 377 s each on 16 vCPUs (AMD EPYC).", "r²SCAN optical spectrum in VASP, 4 runs (99 to 102 atoms): 1,298 to 2,723 s each on 16 vCPUs (AMD EPYC, Intel Xeon)."]}